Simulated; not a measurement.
{"formula": "Mg3ZrCo8", "space_group": "P3m1", "property": "Bader charges", "method": {"name": "r²SCAN, with Bader's analysis of the density", "program": "our DFT code", "known_error": "In our tests on over 100 crystals, our DFT code's and VASP's mean charges of an element differed by 0.01 e in the median, and by about 0.3 e at most, in perchlorates, where our DFT code's match a calculation with all the electrons."}, "notes": ["Sites are numbered by element in the order of the structure's list, and are given only where an element's atoms differ by 0.05 e or more.", "A Bader charge is not an oxidation state: in a salt it's usually smaller, and in an alloy it also counts how the atoms share the space.", "Our own script averages the atoms' charges, and gives any maximum of the density on a bond between two like atoms of a non-metal or metalloid to those atoms.", "Electrons between the atoms, as in an electride, count as an atom's unless the density has a maximum there.", "The remaining notes are on the crystal's structure and ground state.", "r²SCAN puts the magnetic metals Cr, Fe and Co too low in energy beside many of their compounds, so one that has been made can seem unstable, most of all where that element is among its competing phases.", "r²SCAN can give a metal moments that are too large, or that the real one lacks, and can choose the wrong order."], "structure": {"cell": {"a": 4.84, "c": 7.913}, "sites": [["Mg", "1a", 0, 0, 0], ["Mg", "1a", 0, 0, 0.3689], ["Mg", "1b", "1/3", "2/3", 0.4828], ["Zr", "1b", "1/3", "2/3", 0.8631], ["Co", "1c", "2/3", "1/3", 0.4326], ["Co", "1c", "2/3", "1/3", 0.9275], ["Co", "3d", 0.4985, 0.5015, 0.179], ["Co", "3d", 0.8366, 0.1634, 0.678]], "relaxed_in": "r²SCAN", "starting_structure": "a calculated one from the Alexandria database"}, "values": {"mean_charges_e": {"Mg": 1.57, "Zr": 1.41, "Co": -0.77}, "charges_of_unlike_sites_e": {"Co1": -0.77, "Co2": -0.7, "Co3": -0.8, "Co4": -0.76}, "mean_basin_volumes_Å3": {"Mg": 5.5, "Zr": 14.3, "Co": 16.2}}, "ground_state": {"method": "r²SCAN", "program": "our DFT code", "energy_above_hull_meV_per_atom": 11, "magnetic_order": "ferromagnetic"}, "run_times": {"this_property": ["Our DFT code, r²SCAN single point with Bader charges (12 atoms, 800 k-points, spin-polarised): 77 s on 16 vCPUs (AMD EPYC)."]}}